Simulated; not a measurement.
{"formula": "KLiSb2Se4", "space_group": "Cmcm", "property": "Mössbauer parameters", "of": {"nucleus": "121Sb"}, "method": {"name": "r²SCAN+rVV10", "program": "dft", "known_error": "In our tests its isomer shifts missed 16 measured ones by 0.5 mm/s on average, and its quadrupole couplings missed 83 measured ones of various elements, three of them Sb's, by 10% in the median."}, "notes": ["The parameters are for atoms at rest. Velocities are for the γ ray of 37.13 keV. The coupling is eQVzz, for the ground level's tabulated quadrupole moment Q of −543 mb (Stone, IAEA, INDC(NDS)-0833, 2021).", "The isomer shift is against InSb, from the density at the nucleus by a straight line that is fitted to the measured shifts of 16 sites. In our tests that line put InSb itself at +0.47 mm/s, and not at zero. How well it ranks similar crystals hasn't been tested.", "Spin–orbit coupling is left out, which can move the gradients at and beside Sb. In our tests it moved some heavy elements' by next to nothing, and Bi's in Bi₂Se₃ by over half.", "The remaining notes are on the crystal's structure and ground state.", "The ground state's two gaps alone don't show whether spin–orbit coupling has inverted the bands.", "With spin–orbit coupling a gap in r²SCAN+rVV10 is usually too narrow, unless the bands are inverted, so it needn't be nearer the real one than the gap without."], "caution": "The crystal's structure or ground state is in some doubt; see the notes after the results.", "structure": {"cell": {"a": 4.144, "b": 13.835, "c": 14.585}, "sites": [["K", "4c", 0, 0.1091, 0.25], ["Li", "4c", 0, 0.8397, 0.25], ["Sb", "8f", 0, 0.3663, 0.0637], ["Se", "4a", 0, 0, 0], ["Se", "4c", 0, 0.4323, 0.25], ["Se", "8f", 0, 0.267, 0.6097]], "relaxed_in": "r²SCAN+rVV10", "starting_structure": "a calculated one from the Alexandria database"}, "values": {"sites": {"Sb": {"isomer_shift_mm_per_s": -7.53, "quadrupole_coupling_mm_per_s": -0.77, "Vzz_1e21_V_per_m2": 1.75, "asymmetry": 0.46, "Vzz_axis": "towards a neighbouring Se"}}}, "ground_state": {"method": "r²SCAN+rVV10", "program": "dft", "energy_above_hull_meV_per_atom": 34, "magnetic_order": "none"}, "notes_on_the_results": {"notes": ["By Löwdin's projections, Sb's valence shell holds 1.92 s and 2.41 p electrons, of which the p orbital along the axis of Vzz holds 0.79 electrons, and the two across it 0.81 each on average. These counts move charge from anions to cations, so they compare only between sites with like neighbours, and to about 0.03 electron. In our tests an imbalance of under 0.2 electron followed the gradient poorly. In a few test crystals an s electron was worth about −19 mm/s of shift, and a p electron +1.", "The remaining notes are on the crystal's structure and ground state.", "In r²SCAN+rVV10, a gap as narrow as this crystal's is often half the real one, or less."]}, "run_times": {"this_property": ["r²SCAN+rVV10 single point with electric field gradients (16 atoms, 96 k-points): 15 s on 16 vCPUs (Intel Xeon).", "r²SCAN+rVV10 single point (16 atoms, 96 k-points): 11 s on 16 vCPUs (AMD EPYC).", "Together these used 6.9 vCPU-minutes."]}}